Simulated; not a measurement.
{"formula": "AgCu2MnSe4", "space_group": "I-42m", "property": "relaxed structure and formation energy", "method": {"name": "r²SCAN", "program": "dft", "known_error": "On magnetic metals in our tests, it missed measured formation enthalpies by 0.08 eV per atom and volumes by 2% on average. Its competing phases and elements may have used any of our builds. Put on one zero, their energies agreed within 0.13 meV per atom in nine of ten, but about one magnetic run in fifty ended in another state."}, "notes": ["A learned potential took the relaxation's first steps, and DFT finished it. No distortion of lower symmetry was looked for, except any that an order of spins or orbitals brings, so the crystal may be unstable against one.", "The hull is built from a list of measured and predicted phases of these elements, in the same method. Most of those were relaxed by a learned potential and then loosely by DFT, which in a few left the potential's cell as it was.", "In our tests the cohesive energies of 22 transition metals missed by 0.4 eV per atom on average, and a compound carries its elements' errors in proportion.", "The states at the Fermi level are averaged over about 0.1 eV.", "Our list of phases has no other structure of this formula, so none was compared.", "Without a U, r²SCAN can turn an insulating sulfide or selenide with moments into a metal, as r²SCAN did GaV₄S₈ in our tests, though most such metals had no gap in HSE06 either.", "r²SCAN can give a metal moments that are too large, or that the real one lacks, and can choose the wrong order."], "values": {"formation_energy_eV_per_atom": -0.308, "energy_above_hull_meV_per_atom": 78, "cohesive_energy_eV_per_atom": 3.31, "band_gap_eV": 0.0, "states_at_fermi_level_per_eV_per_atom": 0.51, "unenhanced_sommerfeld_coefficient_mJ_per_K2_per_mol_of_atoms": 1.2, "density_g_per_cm3": 5.64, "volume_Å3_per_atom": 22.29, "magnetic_order": "ferrimagnetic", "kind_of_order_is_decided_in_this_method": true, "net_moment_μB_per_formula_unit": 2.04, "dimensions_of_bonding": 3, "is_polar": false, "nearest_neighbours_Å": {"Cu–Se": 2.38, "Mn–Se": 2.4, "Ag–Se": 2.61}, "neighbours": {"Ag": "4 Se at 2.61 Å [AgSe₄ tetrahedron]", "Cu": "4 Se at 2.38 Å [CuSe₄ tetrahedron, angles 107 to 114°]", "Mn": "4 Se at 2.40 Å [MnSe₄ tetrahedron, angles 102 to 113°]", "Se": "2 Cu at 2.38 Å, 1 Mn at 2.40 Å and 1 Ag at 2.61 Å"}, "shortest_distances_of_other_pairs_Å": {"Ag–Cu": 3.97, "Cu–Mn": 3.97, "Ag–Mn": 3.99, "Cu–Cu": 3.99}, "lowest_mixture_of_other_formulas": [{"formula": "CuMn2Se4", "space_group": "Fd-3m", "share_of_atoms": 0.438, "formation_energy_eV_per_atom": -0.651, "structure_is_by_analogy": true}, {"formula": "CuSe", "space_group": "P-3m1", "share_of_atoms": 0.375, "formation_energy_eV_per_atom": -0.203, "structure_is_from": "our own calculations"}, {"formula": "Ag2Se", "space_group": "P2_12_12_1", "share_of_atoms": 0.188, "formation_energy_eV_per_atom": -0.132, "structure_is_from": "the Materials Project"}], "energy_above_that_mixture_meV_per_atom": 78}, "structure": {"cell": {"a": 5.647, "c": 11.184}, "sites": [["Ag", "2a", 0, 0, 0], ["Cu", "4d", 0, 0.5, 0.25], ["Mn", "2b", 0, 0, 0.5], ["Se", "8i", 0.2331, 0.2331, 0.3651]], "relaxed_in": "r²SCAN", "before_relaxation": {"source": "a calculated one from the Alexandria database", "space_group": "I-42m", "cell": {"a": 5.744, "c": 10.897}, "sites": [["Ag", "2a", 0, 0, 0], ["Cu", "4d", 0, 0.5, 0.25], ["Mn", "2b", 0, 0, 0.5], ["Se", "8i", 0.2272, 0.2272, 0.3675]]}}, "notes_on_the_results": {"notes": ["Through its 4 Se, Ag shares corners with 8 Cu and 4 Mn. Through its 4 Se, Cu shares corners with 4 Ag, 4 Cu (Cu–Se–Cu 114°) and 4 Mn. Through its 4 Se, Mn shares corners with 4 Ag and 8 Cu.", "The formation energy is relative to fcc Ag, fcc Cu, antiferromagnetic δ-Mn (lower in r²SCAN than its usual form) and trigonal Se."]}, "run_times": {"relaxation_and_ground_state": ["The learned potential PET-OMat, first guess at the structure, which DFT may not use (8 atoms): 9 s on 4 vCPUs (AMD EPYC).", "r²SCAN single point, 9 runs (spin-polarised): from 10 s (8 atoms, 75 k-points, light settings) to 43 s (8 atoms, 600 k-points) on 4 vCPUs (AMD EPYC), summing to 3.2 min.", "r²SCAN single point, 7 runs (spin-polarised): from 22 s (16 atoms, 128 k-points, light settings) to 3.8 min (32 atoms, 256 k-points) on 16 vCPUs (AMD EPYC), summing to 9.0 min.", "r²SCAN relaxation, 4 runs (spin-polarised): from 19 s (8 atoms, 245 k-points, 6 steps) to 99 s (32 atoms, 54 k-points, 5 steps) on 16 vCPUs (AMD EPYC), summing to 4.1 min.", "r²SCAN single point with band energies, 2 runs (8 atoms, 1,024 k-points, spin-polarised): 29 s (bands at 7 k-points) and 47 s (bands at 114 k-points) on 16 vCPUs (AMD EPYC).", "Together these used 4.0 vCPU-hours."]}}